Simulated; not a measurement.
{"formula": "KMn2VCl8", "space_group": "C2/m", "property": "band gap", "method": {"name": "HSE06, without phonons or spin–orbit coupling", "program": "dft", "known_error": "In our tests on 44 magnetic insulators of 3d metals, HSE06 missed the measured gap, mostly an edge of absorption, by 0.7 eV on average, and was usually too wide."}, "notes": ["Whether the gap is direct is judged in the zone of the magnetic cell, which is twice as large as the crystal's primitive cell and folds its bands.", "Excitations within a partly filled d shell can absorb light far below this gap.", "The remaining notes are on the crystal's structure and ground state.", "r²SCAN+U+rVV10 can choose the wrong magnetic order, or give one to a crystal that really has none."], "structure": {"cell": {"a": 9.395, "b": 7.726, "c": 8.502, "beta": 103.15}, "sites": [["K", "2a", 0, 0, 0], ["Mn", "4i", 0.4436, 0, 0.7685], ["V", "2c", 0, 0, 0.5], ["Cl", "4i", 0.2537, 0, 0.5111], ["Cl", "4i", 0.3254, 0, 0.9908], ["Cl", "8j", 0.0383, 0.2173, 0.7092]], "relaxed_in": "r²SCAN+U+rVV10 (U = 1.7 eV on Mn and 1 eV on V)", "starting_structure": "a calculated one from the Alexandria database"}, "values": {"band_gap_eV": 2.7, "gap_type": "indirect, but nearly direct", "least_direct_gap_eV": 2.72, "sizes_of_the_largest_moments_within_atomic_spheres_μB": {"Mn": 4.4, "V": 1.74}}, "ground_state": {"method": "r²SCAN+U+rVV10", "program": "dft", "energy_above_hull_meV_per_atom": 83, "band_gap_eV": 1.5, "magnetic_order": "antiferromagnetic"}, "run_times": {"this_property": ["HSE06 single point with band energies (24 atoms, 16 k-points, bands at 4 k-points, spin-polarised): 47 s on 32 vCPUs (AMD EPYC)."]}}